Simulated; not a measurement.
{"formula": "La3YPt8", "space_group": "R3m", "property": "Bader charges", "method": {"name": "r²SCAN, with Bader's analysis of the density", "program": "our DFT code", "known_error": "In our tests on over 100 crystals, our DFT code's and VASP's mean charges of an element differed by 0.01 e in the median, and by about 0.3 e at most, in perchlorates, where our DFT code's match a calculation with all the electrons."}, "notes": ["A Bader charge is not an oxidation state: in a salt it's usually smaller, and in an alloy it also counts how the atoms share the space.", "Our own script averages the atoms' charges, and gives any maximum of the density on a bond between two like atoms of a non-metal or metalloid to those atoms.", "Electrons between the atoms, as in an electride, count as an atom's unless the density has a maximum there.", "The values leave out spin–orbit coupling."], "structure": {"cell": {"a": 5.5, "c": 26.961}, "sites": [["La", "3a", 0, 0, 0], ["La", "3a", 0, 0, 0.1257], ["La", "3a", 0, 0, 0.5006], ["Y", "3a", 0, 0, 0.6249], ["Pt", "3a", 0, 0, 0.3125], ["Pt", "3a", 0, 0, 0.8128], ["Pt", "9b", 0.1663, 0.8337, 0.8974], ["Pt", "9b", 0.1677, 0.8323, 0.3949]], "relaxed_in": "r²SCAN", "starting_structure": "a calculated one from the Alexandria database"}, "values": {"mean_charges_e": {"La": 1.52, "Y": 1.77, "Pt": -0.79}, "mean_basin_volumes_Å3": {"La": 19.5, "Y": 14.9, "Pt": 20.3}}, "ground_state": {"method": "r²SCAN", "program": "our DFT code", "energy_above_hull_meV_per_atom": 24, "magnetic_order": "none"}, "run_times": {"this_property": ["Our DFT code, r²SCAN single point with Bader charges (12 atoms, 500 k-points): 59 s on 4 vCPUs (AMD EPYC)."]}}